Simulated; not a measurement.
{"material": "amorphous SiO₂/largely crystalline HfO₂ with an oxide layer of 75% B and 25% Ga", "family": "dipole layers between amorphous silica and largely crystalline hafnia", "design": {"dopant": "B", "codopant": "Ga", "share": 25}, "added_cations_1e14_per_cm2": {"B": 5.44, "Ga": 1.81}, "method": "Learned potentials made this structure. NEP89 quenched the two films, and PET-MAD relaxed them, and then, with every mass set to 25 u, melted the middle of the stack at 5000 K, held it at 3200 K for 4.5 ps, cooled it to 1400 K in 9 ps and then to 100 K, and relaxed it. r²SCAN at 500 eV (PAW, Γ point, dipole correction) then relaxed it for up to 12 steps, towards 0.12 eV/Å. Atoms tagged 0 stayed where the potentials put them, and those tagged 2 moved as one body. The undoped stacks' and crystalline oxides' values were calculated beforehand in the DFT code, with the same PAW files. A threshold shift is the vacuum step of a blank, which is the same stack with a layer of HfO₂, less this stack's.", "check_against_measurements": "This method missed its check: for six elements, differences between mean shifts were 0.32 V off, where 0.25 was allowed and predicting no change gives 0.44. That supports a large change's direction, and not its size. The other quantities are unchecked. No measured shift was compared for B. No measured shift was compared for Ga.", "limits": "There is no silicon channel, gate metal or fixed charge, and the layer was put at the interface by hand. The potentials have no explicit long-range electrostatics. PET-MAD's energies favour large dipoles more than r²SCAN's do, so it probably exaggerates differences between layers. The slab's free faces can set its gap. The melt's height is fixed by an assumed volume for each oxide, which the added thickness mostly repeats.", "note": "This is one small glass. Its step scatters from glass to glass by 0.6 to 1.2 V, depending on the layer, so only the mean of many is a prediction. A state's shares are as the DFT code divides it among the atoms, and another division would give other shares.", "zero_of_the_shifts": "The blank only adds HfO₂ to HfO₂, which should shift nothing, yet its vacuum step lies 0.26 ± 0.05 V from that of the stack with no layer, for an unknown cause. So the zero of these shifts is unsure by about that much, and those from the blank were mostly more negative than the measured ones.", "threshold_shift_of_all_cells_V": {"mean": 0.026, "standard_error": 0.08, "cells": 128, "mean_from_the_stack_with_no_layer": 0.29}, "r2SCAN": {"vacuum_step_hafnia_less_silica_eV": -2.004, "slab_gap_eV": 4.201, "highest_filled_state_shares": {"O": 0.94, "Si": 0.01, "Hf": 0.03, "B": 0.01, "Ga": 0.0}, "lowest_empty_state_shares": {"O": 0.4, "Si": 0.0, "Hf": 0.6, "B": 0.0, "Ga": 0.0}, "threshold_shift_V": 0.728, "largest_force_left_eV_per_angstrom": 0.113, "dopants": {"B": {"effective_coordination_number": 2.99, "oxygen_bond_angstrom": 1.367, "share_of_its_oxygens_on_Si": 0.61, "share_of_its_oxygens_on_Hf": 0.33}, "Ga": {"effective_coordination_number": 4.08, "oxygen_bond_angstrom": 1.863, "share_of_its_oxygens_on_Si": 0.0, "share_of_its_oxygens_on_Hf": 0.89}}, "Si_O_Si_bridges": 41, "oxygens_on_one_Si": 14, "O_O_bonds": 0}, "structure_from_the_learned_potentials": {"cell_angstrom": [10.5, 10.5, 29.0], "elements": "O O O O O O Si O Si Si Si O O O O O Si Si Si O O O O O O Si Si Si O O O Si O O O O Si O O O O Si O O O O Si Si O O Si Si O O Si O O O O O Si Si Si Si O O O Si O O O Si O O Hf O O Hf Hf Hf O O O Hf O O O O Hf O O O Hf O O Hf O O O O Hf O Hf O O Hf O O O O O O Hf Hf Hf O Hf Hf O O O Hf Hf O Hf O O O Hf O Hf O O O O O O O O Hf Hf O O Hf B B O B O O Ga B O O O Ga B O O O O O O B", "tags": "01000110010010111010110110011101111010000110111101110000110000011010101022221112112112212212212122211122122221112211111112221112121121212122221111111111111111111111", "positions_angstrom": [[2.609, 7.785, 8.437], [8.268, 2.888, 12.16], [5.663, 5.964, 8.654], [4.306, 8.141, 6.488], [8.296, 1.01, 6.325], [3.425, 8.384, 16.34], [0.86, 9.256, 11.795], [8.242, 5.737, 7.649], [5.286, 4.387, 8.587], [8.946, 4.294, 11.73], [10.488, 8.053, 6.602], [6.395, 3.799, 7.578], [10.11, 2.207, 14.338], [2.153, 3.563, 5.868], [3.383, 2.633, 11.477], [1.523, 9.98, 9.037], [2.272, 3.726, 11.804], [8.825, 5.439, 6.162], [1.299, 8.365, 9.155], [3.838, 4.085, 7.925], [5.368, 3.74, 10.06], [2.964, 4.928, 12.615], [0.274, 1.742, 6.158], [7.222, 1.404, 14.235], [1.693, 0.171, 18.17], [6.728, 1.001, 6.655], [0.624, 3.317, 6.403], [3.087, 9.744, 15.475], [7.745, 5.361, 11.536], [10.468, 10.392, 11.02], [6.477, 1.127, 8.283], [5.845, 0.157, 9.442], [1.074, 2.963, 12.607], [5.085, 1.134, 10.457], [5.725, 2.775, 12.522], [6.797, 8.0, 7.673], [0.573, 3.562, 9.573], [1.538, 8.068, 6.084], [9.853, 0.628, 8.353], [2.889, 5.972, 6.413], [6.051, 10.086, 6.231], [2.646, 6.053, 13.725], [0.91, 2.008, 9.858], [4.785, 4.361, 5.508], [4.049, 9.723, 14.165], [1.723, 4.352, 10.399], [4.933, 2.589, 11.12], [0.404, 0.523, 9.579], [9.567, 6.902, 5.864], [9.698, 4.052, 10.307], [3.647, 8.947, 12.812], [6.532, 9.084, 11.869], [9.976, 4.324, 5.833], [4.895, 9.647, 8.553], [7.15, 6.618, 8.466], [6.222, 2.207, 5.671], [4.92, 8.935, 11.839], [0.999, 8.013, 10.714], [7.487, 4.775, 5.399], [0.604, 3.731, 7.957], [3.409, 4.463, 6.391], [5.507, 8.925, 7.234], [6.265, 3.812, 5.958], [7.126, 2.741, 13.31], [6.867, 9.832, 10.445], [0.049, 7.833, 8.254], [0.115, 8.918, 13.181], [2.859, 7.511, 6.853], [7.827, 7.006, 9.855], [9.984, 9.557, 6.253], [7.015, 9.785, 13.246], [9.77, 0.587, 6.746], [8.869, 3.653, 21.587], [1.876, 8.904, 21.593], [7.119, 10.318, 22.072], [3.619, 1.258, 23.601], [0.12, 4.831, 19.968], [2.132, 4.151, 16.141], [10.24, 0.801, 18.192], [5.371, 2.405, 23.175], [2.984, 2.997, 17.534], [3.151, 5.503, 15.164], [3.624, 8.949, 23.552], [1.706, 9.1, 19.493], [9.961, 8.665, 15.44], [1.872, 6.182, 21.784], [7.122, 6.508, 23.596], [6.936, 7.421, 19.274], [7.12, 5.067, 22.07], [1.871, 3.654, 21.589], [8.887, 1.502, 16.764], [5.374, 3.651, 21.588], [3.62, 10.317, 22.075], [7.19, 4.547, 19.874], [8.87, 8.902, 21.59], [3.791, 1.013, 18.175], [0.122, 6.508, 23.598], [5.369, 0.93, 21.786], [7.121, 1.259, 23.596], [3.97, 7.642, 18.55], [8.965, 3.196, 15.631], [9.177, 6.738, 18.316], [8.87, 2.405, 23.172], [3.622, 3.7, 23.546], [3.565, 2.304, 19.778], [1.873, 7.653, 23.176], [1.871, 0.932, 21.785], [0.12, 1.26, 23.599], [3.623, 6.506, 23.597], [0.251, 7.689, 19.94], [10.426, 10.147, 19.912], [1.736, 7.765, 17.917], [0.121, 10.319, 22.074], [3.621, 5.067, 22.07], [8.996, 3.566, 19.424], [8.548, 4.199, 17.505], [8.809, 8.393, 19.531], [7.279, 5.907, 17.815], [8.449, 1.657, 19.201], [1.026, 6.232, 13.828], [0.338, 2.55, 18.85], [5.372, 7.654, 23.172], [1.871, 2.405, 23.174], [0.12, 8.95, 23.55], [5.385, 8.742, 19.464], [1.849, 2.716, 14.839], [7.137, 9.971, 19.862], [8.871, 0.929, 21.784], [2.066, 3.664, 19.382], [5.369, 8.902, 21.587], [5.238, 3.755, 19.363], [3.605, 4.895, 19.953], [5.372, 6.179, 21.782], [3.604, 9.995, 19.892], [7.118, 8.951, 23.546], [5.395, 10.051, 17.962], [7.121, 3.702, 23.548], [10.49, 4.678, 15.293], [0.118, 3.701, 23.545], [0.121, 5.069, 22.071], [8.872, 7.654, 23.175], [8.872, 6.181, 21.784], [1.466, 5.038, 17.848], [7.167, 0.609, 17.953], [0.063, 5.286, 14.03], [7.592, 6.652, 11.146], [3.472, 0.566, 16.272], [0.368, 9.068, 14.537], [5.552, 4.95, 17.857], [7.213, 10.069, 15.661], [8.305, 8.618, 16.089], [7.121, 0.055, 14.367], [7.34, 7.136, 16.319], [5.743, 2.043, 18.271], [1.543, 9.651, 14.968], [0.436, 6.318, 18.669], [3.084, 7.855, 17.533], [9.766, 4.933, 12.985], [8.774, 9.569, 17.842], [3.267, 7.435, 13.234], [7.189, 7.608, 12.014], [2.398, 9.693, 12.095], [7.46, 3.8, 14.504], [0.848, 2.575, 13.919]]}, "structure_after_r2SCAN": {"cell_angstrom": [10.5, 10.5, 29.0], "elements": "O O O O O O Si O Si Si Si O O O O O Si Si Si O O O O O O Si Si Si O O O Si O O O O Si O O O O Si O O O O Si Si O O Si Si O O Si O O O O O Si Si Si Si O O O Si O O O Si O O Hf O O Hf Hf Hf O O O Hf O O O O Hf O O O Hf O O Hf O O O O Hf O Hf O O Hf O O O O O O Hf Hf Hf O Hf Hf O O O Hf Hf O Hf O O O Hf O Hf O O O O O O O O Hf Hf O O Hf B B O B O O Ga B O O O Ga B O O O O O O B", "tags": "01000110010010111010110110011101111010000110111101110000110000011010101022221112112112212212212122211122122221112211111112221112121121212122221111111111111111111111", "positions_angstrom": [[2.609, 7.785, 8.437], [8.201, 2.971, 12.073], [5.663, 5.964, 8.654], [4.306, 8.141, 6.488], [8.296, 1.01, 6.325], [3.323, 8.546, 16.148], [0.835, 9.266, 11.733], [8.242, 5.737, 7.649], [5.286, 4.387, 8.587], [8.895, 4.373, 11.653], [10.488, 8.053, 6.602], [6.395, 3.799, 7.578], [10.09, 2.299, 14.257], [2.153, 3.563, 5.868], [3.322, 2.646, 11.409], [1.523, 9.993, 9.037], [2.26, 3.788, 11.731], [8.825, 5.439, 6.162], [1.298, 8.375, 9.139], [3.838, 4.085, 7.925], [5.363, 3.729, 10.049], [2.997, 4.976, 12.529], [0.274, 1.742, 6.158], [7.237, 1.561, 14.193], [1.573, 0.288, 17.983], [6.728, 1.001, 6.655], [0.624, 3.317, 6.403], [3.012, 9.921, 15.302], [7.68, 5.429, 11.497], [10.429, 10.402, 10.986], [6.477, 1.127, 8.283], [5.837, 0.166, 9.427], [1.026, 3.068, 12.515], [5.05, 1.122, 10.445], [5.638, 2.794, 12.494], [6.797, 8.0, 7.673], [0.547, 3.587, 9.558], [1.538, 8.068, 6.084], [9.853, 0.628, 8.353], [2.889, 5.972, 6.413], [6.051, 10.086, 6.231], [2.673, 6.125, 13.614], [0.883, 2.036, 9.865], [4.785, 4.361, 5.508], [3.995, 9.864, 14.014], [1.701, 4.413, 10.339], [4.876, 2.583, 11.081], [0.402, 0.545, 9.568], [9.567, 6.902, 5.864], [9.663, 4.106, 10.249], [3.639, 9.024, 12.689], [6.55, 9.16, 11.822], [9.976, 4.324, 5.833], [4.895, 9.647, 8.553], [7.15, 6.618, 8.466], [6.222, 2.207, 5.671], [4.944, 8.974, 11.761], [0.973, 8.005, 10.688], [7.487, 4.775, 5.399], [0.604, 3.731, 7.957], [3.409, 4.463, 6.391], [5.507, 8.925, 7.234], [6.265, 3.812, 5.958], [7.059, 2.86, 13.22], [6.902, 9.877, 10.397], [0.049, 7.833, 8.254], [0.091, 8.916, 13.114], [2.859, 7.511, 6.853], [7.812, 7.074, 9.843], [9.984, 9.557, 6.253], [6.994, 9.968, 13.147], [9.77, 0.587, 6.746], [8.714, 3.76, 21.38], [1.721, 9.011, 21.387], [6.964, 10.425, 21.865], [3.464, 1.365, 23.394], [-0.033, 4.948, 19.763], [2.099, 4.308, 15.988], [10.12, 0.91, 18.008], [5.216, 2.512, 22.968], [2.913, 3.151, 17.388], [3.198, 5.627, 15.064], [3.47, 9.056, 23.345], [1.579, 9.201, 19.279], [9.902, 8.893, 15.381], [1.717, 6.289, 21.577], [6.967, 6.616, 23.39], [6.788, 7.544, 19.043], [6.966, 5.175, 21.864], [1.717, 3.762, 21.383], [8.772, 1.608, 16.608], [5.219, 3.758, 21.381], [3.465, 10.424, 21.869], [7.035, 4.668, 19.662], [8.716, 9.009, 21.384], [3.677, 1.14, 18.01], [-0.032, 6.616, 23.392], [5.215, 1.038, 21.58], [6.966, 1.366, 23.39], [3.809, 7.774, 18.357], [8.874, 3.294, 15.479], [9.028, 6.843, 18.122], [8.715, 2.513, 22.965], [3.467, 3.807, 23.339], [3.412, 2.415, 19.611], [1.718, 7.76, 22.97], [1.716, 1.039, 21.579], [-0.034, 1.367, 23.392], [3.468, 6.614, 23.39], [0.116, 7.797, 19.727], [10.298, 10.25, 19.713], [1.593, 7.895, 17.677], [-0.034, 10.426, 21.868], [3.466, 5.175, 21.864], [8.847, 3.68, 19.221], [8.405, 4.314, 17.312], [8.663, 8.492, 19.345], [7.136, 6.03, 17.58], [8.325, 1.772, 19.026], [1.05, 6.253, 13.724], [0.199, 2.677, 18.634], [5.217, 7.761, 22.966], [1.716, 2.512, 22.968], [-0.035, 9.057, 23.343], [5.241, 8.863, 19.265], [1.837, 2.859, 14.714], [6.986, 10.086, 19.676], [8.716, 1.036, 21.577], [1.919, 3.781, 19.201], [5.214, 9.01, 21.381], [5.087, 3.893, 19.14], [3.454, 5.022, 19.751], [5.217, 6.287, 21.575], [3.466, 10.11, 19.703], [6.964, 9.058, 23.34], [5.264, 10.176, 17.78], [6.966, 3.809, 23.342], [10.429, 4.763, 15.183], [-0.037, 3.808, 23.339], [-0.034, 5.176, 21.865], [8.717, 7.761, 22.968], [8.717, 6.288, 21.578], [1.355, 5.17, 17.67], [7.035, 0.736, 17.786], [0.039, 5.36, 13.92], [7.581, 6.734, 11.134], [3.386, 0.746, 16.099], [0.311, 9.213, 14.444], [5.405, 5.084, 17.637], [7.1, 10.195, 15.56], [8.218, 8.74, 15.94], [7.08, 0.21, 14.282], [7.238, 7.258, 16.093], [5.616, 2.174, 18.089], [1.463, 9.867, 14.822], [0.292, 6.434, 18.452], [2.946, 7.987, 17.316], [9.732, 5.037, 12.88], [8.634, 9.676, 17.682], [3.254, 7.519, 13.122], [7.242, 7.705, 12.02], [2.375, 9.733, 11.97], [7.388, 3.966, 14.368], [0.819, 2.677, 13.824]]}, "run_times": ["melt and quench of 2 cells with the learned potential PET-MAD, 64 runs (164 atoms): 2,203 to 5,410 s each on 4 vCPUs (AMD EPYC, Intel Xeon).", "r²SCAN relaxation, 128 runs (164 atoms): 99 to 746 s each on 16 vCPUs (AMD EPYC, Intel Xeon).", "HSE06 single point, 4 runs (164 atoms): 382 to 985 s each on 16 vCPUs (AMD EPYC, Intel Xeon)."]}